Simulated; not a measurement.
{"material": "amorphous SiO₂/largely crystalline HfO₂ with an oxide layer of 75% Gd and 25% Ca", "family": "dipole layers between amorphous silica and largely crystalline hafnia", "design": {"dopant": "Gd", "codopant": "Ca", "share": 25}, "added_cations_1e14_per_cm2": {"Ca": 1.81, "Gd": 5.44}, "method": "Learned potentials made this structure. NEP89 quenched the two films, and PET-MAD relaxed them, and then, with every mass set to 25 u, melted the middle of the stack at 5000 K, held it at 3200 K for 4.5 ps, cooled it to 1400 K in 9 ps and then to 100 K, and relaxed it. r²SCAN in VASP at 420 eV (PAW, Γ point, dipole correction) then relaxed it for up to 12 steps, towards 0.12 eV/Å. Atoms tagged 0 stayed where the potentials put them, and those tagged 2 moved as one body. A threshold shift is the vacuum step of a blank, which is the same stack with a layer of HfO₂, less this stack's. The learned potential is poor for open 4f shells, so it melted Y in place of Gd, and only the DFT relaxation tells the two apart. There Gd is trivalent, with its 4f electrons held in the core, so their levels are left out of the gap. Our DFT code has no PAW file of Eu, Gd or Yb with 4f in the core, so VASP calculated these cells. The undoped ones are our DFT code's.", "check_against_measurements": "This method missed its check: for six elements, differences between mean shifts were 0.32 V off, where 0.25 was allowed and predicting no change gives 0.44. That supports a large change's direction, and not its size. The other quantities are unchecked. No measured shift was compared for Ca. Measured with Gd alone, in other stacks: about −0.35 V from a cap of unknown dose, though +0.11 V without the gate's silicon overlayer (Caraveo-Frescas et al., Applied Physics Letters, 2012).", "limits": "There is no silicon channel, gate metal or fixed charge, and the layer was put at the interface by hand. The potentials have no explicit long-range electrostatics. PET-MAD's energies favour large dipoles more than r²SCAN's do, so it probably exaggerates differences between layers. The slab's free faces can set its gap. The melt's height is fixed by an assumed volume for each oxide, which the added thickness mostly repeats.", "note": "This is one small glass. Its step scatters from glass to glass by 0.6 to 1.2 V, depending on the layer, so only the mean of many is a prediction. A state's shares are of its weight inside VASP's PAW spheres, and another division would give other shares.", "zero_of_the_shifts": "The blank only adds HfO₂ to HfO₂, which should shift nothing, yet its vacuum step lies 0.26 ± 0.05 V from that of the stack with no layer, for an unknown cause. So the zero of these shifts is unsure by about that much, and those from the blank were mostly more negative than the measured ones.", "threshold_shift_of_all_cells_V": {"mean": -0.67, "standard_error": 0.079, "cells": 127, "mean_from_the_stack_with_no_layer": -0.409}, "r2SCAN": {"vacuum_step_hafnia_less_silica_eV": 0.476, "slab_gap_eV": 3.441, "highest_filled_state_shares": {"Si": 0.0, "O": 0.91, "Hf": 0.01, "Gd": 0.08, "Ca": 0.0}, "lowest_empty_state_shares": {"Si": 0.39, "O": 0.51, "Hf": 0.01, "Gd": 0.07, "Ca": 0.02}, "threshold_shift_V": -2.259, "largest_force_left_eV_per_angstrom": 0.122, "dopants": {"Ca": {"effective_coordination_number": 4.43, "oxygen_bond_angstrom": 2.38, "share_of_its_oxygens_on_Si": 0.6, "share_of_its_oxygens_on_Hf": 0.3}, "Gd": {"effective_coordination_number": 4.63, "oxygen_bond_angstrom": 2.263, "share_of_its_oxygens_on_Si": 0.38, "share_of_its_oxygens_on_Hf": 0.52}}, "Si_O_Si_bridges": 44, "oxygens_on_one_Si": 8, "O_O_bonds": 0}, "structure_from_the_learned_potentials": {"cell_angstrom": [10.5, 10.5, 29.0], "elements": "Si Si Si O O Si O Si O O O O O Si O Si O Si O O O Si O O Si O O O O O Si Si Si O Si Si O Si O O O O Si O Si O O O O O Si Si O O O Si Si O O O Si O O Si O O O O O O O O O O Hf O Hf Hf Hf O O Hf O O O O O O Hf Hf O Hf Hf O O Hf Hf O O Hf Hf Hf O O O Hf O Hf O Hf Hf O O O O O Hf O O Hf O O O O O O O O O O Hf O O O O O Hf O O Hf O O O Hf O O O Gd Gd Gd O O O Ca Gd O Ca Gd Gd O O O O", "tags": "0111111110000101010111011111001000110011111001111100000000010000100101112111222211211221122121221212212121112212111211221111212112112221212222211111111111111111111", "positions_angstrom": [[6.223, 4.49, 6.472], [5.781, 4.586, 9.374], [8.871, 2.108, 10.486], [5.03, 4.661, 13.138], [6.969, 8.244, 15.003], [1.478, 5.484, 10.813], [1.068, 4.729, 9.431], [0.378, 0.394, 11.622], [0.342, 5.47, 11.986], [4.187, 0.811, 5.821], [7.568, 8.087, 5.923], [6.368, 3.982, 8.0], [7.666, 4.291, 5.724], [3.536, 9.151, 12.503], [9.73, 7.758, 7.404], [6.337, 8.829, 11.685], [4.166, 2.169, 8.015], [8.712, 1.547, 13.353], [9.373, 4.705, 7.658], [9.852, 0.845, 10.462], [5.166, 9.204, 12.731], [3.234, 1.279, 11.602], [4.89, 8.663, 6.276], [3.534, 2.686, 12.27], [7.736, 7.44, 13.859], [6.972, 5.647, 9.982], [7.485, 5.843, 13.69], [5.525, 7.744, 10.79], [3.679, 10.112, 8.115], [10.27, 10.38, 7.132], [7.374, 0.035, 9.284], [9.988, 9.17, 8.146], [6.169, 7.696, 6.732], [6.127, 0.39, 8.297], [5.931, 6.901, 9.531], [4.207, 4.121, 11.916], [9.416, 6.224, 5.375], [9.2, 7.764, 5.869], [9.447, 3.498, 9.92], [2.937, 5.039, 11.373], [3.055, 9.029, 10.891], [0.593, 9.273, 11.449], [1.593, 8.634, 10.262], [8.571, 9.499, 8.823], [10.389, 3.931, 8.671], [4.778, 5.855, 9.037], [7.738, 1.611, 9.501], [8.466, 2.554, 11.996], [1.532, 7.05, 10.38], [9.355, 7.615, 14.14], [9.216, 4.729, 6.028], [3.746, 9.859, 6.495], [6.428, 7.874, 8.356], [5.076, 3.48, 5.866], [2.205, 9.547, 5.954], [0.645, 10.102, 5.798], [0.906, 2.618, 6.129], [0.977, 9.071, 8.766], [0.717, 1.18, 5.327], [5.19, 3.742, 10.589], [3.995, 2.358, 6.395], [5.842, 6.102, 6.434], [2.51, 2.918, 6.003], [4.596, 0.791, 8.778], [4.256, 0.964, 10.356], [0.59, 2.769, 7.749], [10.373, 3.712, 5.452], [1.683, 1.217, 11.128], [10.183, 8.895, 5.103], [7.591, 8.092, 12.341], [6.827, 9.994, 10.697], [2.787, 8.128, 13.465], [9.797, 4.663, 22.074], [6.346, 8.803, 18.167], [7.911, 4.826, 18.381], [3.233, 0.225, 12.849], [1.048, 0.528, 22.368], [6.297, 8.436, 23.464], [2.793, 3.19, 23.467], [6.297, 9.91, 22.075], [4.453, 6.028, 20.169], [9.82, 2.17, 19.802], [6.296, 1.938, 21.882], [1.164, 0.777, 20.146], [6.272, 6.074, 18.377], [4.545, 1.893, 23.84], [1.046, 1.898, 23.84], [4.552, 0.787, 20.244], [6.298, 2.213, 19.726], [9.796, 3.192, 23.467], [2.798, 9.913, 22.081], [9.794, 7.433, 19.738], [6.293, 3.188, 23.466], [1.004, 6.678, 15.513], [1.046, 7.146, 23.84], [9.8, 8.44, 23.469], [4.633, 9.968, 18.478], [2.797, 1.94, 21.881], [9.833, 0.688, 18.439], [4.546, 0.526, 22.366], [4.544, 5.774, 22.36], [8.009, 10.044, 18.481], [6.3, 7.186, 21.878], [2.742, 3.465, 18.026], [8.042, 1.893, 23.838], [1.187, 10.115, 18.361], [4.561, 5.277, 16.358], [2.872, 2.189, 19.794], [8.047, 7.143, 23.833], [1.046, 5.779, 22.364], [6.317, 7.466, 19.781], [1.042, 4.34, 23.893], [1.079, 3.332, 20.085], [6.256, 0.807, 18.322], [2.681, 6.05, 18.211], [4.545, 4.334, 23.888], [1.09, 4.684, 18.621], [1.003, 8.572, 19.837], [9.802, 1.942, 21.883], [2.797, 8.438, 23.467], [4.523, 8.542, 19.956], [9.907, 5.953, 18.272], [1.064, 6.018, 20.234], [8.039, 0.798, 20.217], [8.045, 4.336, 23.889], [8.085, 6.038, 20.179], [9.799, 9.913, 22.08], [8.113, 3.29, 19.811], [4.472, 10.186, 16.381], [6.296, 4.66, 22.075], [2.768, 7.428, 19.739], [6.266, 3.578, 18.062], [4.548, 7.141, 23.833], [2.795, 7.19, 21.88], [9.807, 7.192, 21.881], [2.799, 8.743, 18.042], [8.045, 5.775, 22.362], [8.101, 8.568, 19.984], [2.793, 4.662, 22.078], [8.046, 0.524, 22.367], [4.548, 9.583, 23.892], [8.045, 9.585, 23.892], [1.049, 9.588, 23.897], [4.558, 4.828, 18.364], [10.05, 3.335, 17.975], [5.281, 2.234, 15.371], [8.943, 2.536, 14.579], [6.086, 4.361, 15.14], [0.818, 7.153, 13.472], [3.406, 1.531, 16.193], [10.191, 0.785, 13.022], [8.165, 0.216, 16.515], [9.681, 8.62, 17.913], [8.464, 4.998, 11.897], [9.794, 1.676, 16.409], [7.522, 0.52, 13.458], [3.145, 7.159, 16.192], [6.419, 10.499, 15.277], [9.451, 7.012, 16.322], [4.551, 3.333, 19.901], [8.054, 5.238, 16.435], [1.181, 0.606, 16.47], [2.978, 0.825, 18.292]]}, "structure_after_r2SCAN": {"cell_angstrom": [10.5, 10.5, 29.0], "elements": "Si Si Si O O Si O Si O O O O O Si O Si O Si O O O Si O O Si O O O O O Si Si Si O Si Si O Si O O O O Si O Si O O O O O Si Si O O O Si Si O O O Si O O Si O O O O O O O O O O Hf O Hf Hf Hf O O Hf O O O O O O Hf Hf O Hf Hf O O Hf Hf O O Hf Hf Hf O O O Hf O Hf O Hf Hf O O O O O Hf O O Hf O O O O O O O O O O Hf O O O O O Hf O O Hf O O O Hf O O O Gd Gd Gd O O O Ca Gd O Ca Gd Gd O O O O", "tags": "0111111110000101010111011111001000110011111001111100000000010000100101112111222211211221122121221212212121112212111211221111212112112221212222211111111111111111111", "positions_angstrom": [[6.223, 4.49, 6.472], [5.794, 4.604, 9.369], [8.88, 2.098, 10.451], [5.121, 4.666, 13.065], [7.313, 8.184, 14.969], [1.533, 5.452, 10.736], [1.105, 4.769, 9.323], [0.422, 0.434, 11.617], [0.415, 5.297, 11.896], [4.187, 0.811, 5.821], [7.568, 8.087, 5.923], [6.368, 3.982, 8.0], [7.666, 4.291, 5.724], [3.638, 9.18, 12.482], [9.73, 7.758, 7.404], [6.438, 8.889, 11.695], [4.166, 2.169, 8.015], [8.71, 1.537, 13.281], [9.373, 4.705, 7.658], [9.859, 0.837, 10.471], [5.258, 9.279, 12.714], [3.254, 1.305, 11.579], [4.89, 8.663, 6.276], [3.528, 2.722, 12.235], [7.949, 7.393, 13.747], [6.995, 5.654, 9.96], [7.628, 5.814, 13.552], [5.596, 7.799, 10.803], [3.679, 10.112, 8.115], [10.27, 10.38, 7.132], [7.391, 0.054, 9.26], [9.988, 9.17, 8.146], [6.169, 7.696, 6.732], [6.127, 0.39, 8.297], [5.953, 6.922, 9.56], [4.262, 4.128, 11.879], [9.416, 6.224, 5.375], [9.2, 7.764, 5.869], [9.493, 3.496, 9.931], [3.005, 5.063, 11.299], [3.099, 9.021, 10.878], [0.642, 9.318, 11.452], [1.617, 8.652, 10.276], [8.571, 9.499, 8.823], [10.389, 3.931, 8.671], [4.791, 5.884, 9.057], [7.809, 1.63, 9.384], [8.425, 2.543, 11.937], [1.517, 7.062, 10.436], [9.596, 7.494, 13.89], [9.216, 4.729, 6.028], [3.746, 9.859, 6.495], [6.428, 7.874, 8.356], [5.076, 3.48, 5.866], [2.205, 9.547, 5.954], [0.645, 10.102, 5.798], [0.906, 2.618, 6.129], [0.977, 9.071, 8.766], [0.717, 1.18, 5.327], [5.198, 3.706, 10.531], [3.995, 2.358, 6.395], [5.842, 6.102, 6.434], [2.51, 2.918, 6.003], [4.596, 0.791, 8.778], [4.281, 0.966, 10.35], [0.59, 2.769, 7.749], [10.373, 3.712, 5.452], [1.716, 1.242, 11.067], [10.183, 8.895, 5.103], [7.694, 8.099, 12.268], [6.872, 10.057, 10.684], [2.972, 8.128, 13.46], [10.212, 4.645, 21.822], [6.749, 8.8, 17.973], [8.309, 4.796, 18.193], [3.257, 0.241, 12.811], [1.464, 0.51, 22.115], [6.712, 8.419, 23.212], [3.208, 3.172, 23.214], [6.712, 9.892, 21.823], [4.863, 5.999, 19.938], [10.238, 2.167, 19.573], [6.712, 1.92, 21.629], [1.539, 0.766, 19.928], [6.673, 6.043, 18.167], [4.96, 1.875, 23.587], [1.462, 1.88, 23.587], [4.988, 0.763, 19.989], [6.692, 2.164, 19.466], [10.212, 3.174, 23.214], [3.214, 9.895, 21.828], [10.22, 7.4, 19.544], [6.709, 3.171, 23.214], [1.274, 6.595, 15.41], [1.462, 7.128, 23.588], [10.215, 8.423, 23.216], [5.005, 9.933, 18.291], [3.212, 1.923, 21.629], [10.229, 0.694, 18.223], [4.962, 0.508, 22.114], [4.96, 5.757, 22.108], [8.43, 10.01, 18.307], [6.715, 7.169, 21.625], [3.112, 3.406, 17.784], [8.458, 1.876, 23.585], [1.538, 10.046, 18.191], [4.913, 5.237, 16.193], [3.251, 2.166, 19.563], [8.463, 7.126, 23.581], [1.461, 5.762, 22.111], [6.721, 7.442, 19.556], [1.458, 4.322, 23.641], [1.483, 3.32, 19.845], [6.656, 0.784, 18.015], [3.083, 6.0, 18.011], [4.961, 4.317, 23.635], [1.481, 4.669, 18.386], [1.423, 8.546, 19.666], [10.218, 1.925, 21.631], [3.213, 8.421, 23.214], [4.922, 8.497, 19.726], [10.285, 5.935, 18.074], [1.467, 5.995, 19.992], [8.418, 0.775, 19.973], [8.46, 4.318, 23.637], [8.493, 6.014, 19.95], [10.214, 9.895, 21.827], [8.51, 3.245, 19.554], [4.752, 10.118, 16.229], [6.711, 4.642, 21.822], [3.172, 7.388, 19.523], [6.665, 3.556, 17.817], [4.964, 7.124, 23.581], [3.211, 7.172, 21.627], [10.223, 7.174, 21.628], [3.173, 8.695, 17.856], [8.461, 5.757, 22.11], [8.514, 8.527, 19.755], [3.209, 4.645, 21.826], [8.462, 0.507, 22.114], [4.964, 9.565, 23.639], [8.461, 9.567, 23.64], [1.464, 9.571, 23.644], [4.958, 4.802, 18.17], [10.467, 3.317, 17.741], [5.597, 2.136, 15.186], [8.789, 2.518, 14.533], [6.462, 4.254, 15.044], [1.09, 6.969, 13.362], [3.663, 1.494, 16.02], [10.291, 0.939, 13.016], [8.641, 0.07, 16.326], [10.156, 8.643, 17.775], [8.585, 4.993, 11.795], [10.163, 1.624, 16.163], [7.662, 0.363, 13.274], [3.497, 7.148, 16.001], [6.722, 10.507, 15.281], [9.703, 7.056, 16.166], [4.945, 3.284, 19.637], [8.445, 5.193, 16.25], [1.531, 0.487, 16.26], [3.329, 0.76, 18.12]]}, "run_times": ["melt and quench of 2 cells with the learned potential PET-MAD, 64 runs (163 atoms): 2,271 to 5,568 s each on 4 vCPUs (AMD EPYC, Intel Xeon).", "r²SCAN relaxation in VASP, 127 runs (163 atoms): 936 to 10,244 s each on 16 vCPUs (AMD EPYC, Intel Xeon).", "HSE06 single point in VASP, 4 runs (163 atoms): 1,462 to 2,427 s each on 16 vCPUs (AMD EPYC, Intel Xeon)."]}